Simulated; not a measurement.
{"formula": "PrSc(BO3)2", "space_group": "R-3", "property": "refractive index and optical absorption", "method": {"name": "r²SCAN by independent particles, moved to HSE06's gap, without excitons, local fields, phonons or spin–orbit coupling", "program": "our DFT code", "known_error": "We have no test with 4f electrons held in the core, and in our tests on 54 other crystals with direct gaps over 1.2 eV, it missed the refractive index measured below the gap by 3% on average."}, "notes": ["The 4f electrons of Pr are held in the core, so every transition from or to them is missing, and the real crystal can absorb light below these onsets.", "The onsets share the error of HSE06's gap. In our tests on 19 crystals other than halides to which it gave over 6 eV, HSE06 missed the measured gap, mostly an edge of absorption, by 0.65 eV on average, and was usually too narrow.", "Coordinates of k are in the reciprocal axes of the conventional cell.", "The remaining notes are on the crystal's structure and ground state.", "Pr is calculated as trivalent, with its 4f electrons held in the core, so their moment and levels are left out. Its PAW file is pslibrary's, regenerated with an added f projector that was set by agreement with VASP.", "Pr's filled 4f level can really lie above the anions' bands, and narrow the gap greatly.", "The gap in r²SCAN is usually too narrow, unless a real 4f level lies inside it."], "structure": {"cell": {"a": 4.963, "c": 16.421}, "sites": [["Pr", "3a", 0, 0, 0], ["Sc", "3b", 0, 0, 0.5], ["B", "6c", 0, 0, 0.2418], ["O", "18f", 0.0396, 0.2949, 0.2439]], "relaxed_in": "r²SCAN", "starting_structure": "a calculated one from the Alexandria database"}, "values": {"refractive_index_at_long_wavelengths": 1.79, "electronic_permittivity": 3.21, "refractive_index_at_589_nm": 1.81, "refractive_index_at_589_nm_by_polarisation": {"across c": 1.83, "along c": 1.77}, "birefringence_at_long_wavelengths": 0.06, "birefringence_at_589_nm": 0.062, "abbe_number": 53, "onset_of_direct_absorption_at_1_per_μm_eV": 6.45, "onset_above_band_gap_eV": 0.02, "onset_of_direct_absorption_at_10_per_μm_eV": 6.97, "direct_absorption_at_589_nm_per_μm": 0, "efficiency_of_an_ideal_solar_cell_0.5_μm_thick_by_direct_absorption_percent": 0.0}, "ground_state": {"method": "r²SCAN", "program": "our DFT code", "energy_above_hull_meV_per_atom": 21, "magnetic_order_without_4f_moments": "none"}, "notes_on_the_results": {"notes": ["Every transition is moved up by 1.32 eV, which makes the least direct gap 6.42 eV, as in HSE06. That is also its band gap.", "The transition across r²SCAN's least direct gap, at the zone-boundary point k = (0, 0.5, 1), is weak: its Kane energy 2|p|²/m is 0.30 eV, as a mean over polarisations (0.11 across c and 0.69 along c). The first transition at that point whose mean Kane energy is 1 eV or more lies 1.08 eV higher.", "Some polarisation reaches 1 per μm at 6.42 eV, and at 6.69 eV all of them do, a spread of 0.27 eV. By axis, it is first reached at 6.69 eV across c and 6.42 eV along c.", "Up to 13 eV, the mean ε₂, smoothed by 0.1 eV, has peaks of 3.9 at 8.3 eV and 5.1 at 11.2 eV."]}, "run_times": {"this_property": ["Our DFT code, HSE06 single point with band energies (10 atoms, 50 k-points, bands at 2 k-points): 20 s on 16 vCPUs (Intel Xeon).", "Our DFT code, r²SCAN single point with independent-particle optics (10 atoms, 196 k-points, 70 bands, k·p interpolation between the k-points): 33 s on 4 vCPUs (Intel Xeon).", "Our DFT code, r²SCAN single point with independent-particle optics (10 atoms, 196 k-points, 1 k-point for the optics, 29 empty bands): 13 s on 4 vCPUs (AMD EPYC).", "Together these used 8.4 vCPU-minutes."]}}